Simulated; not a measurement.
{"title": "Selective deposition: binding and first reactions of BCl₃ [boron trichloride] on Si(100)-(2×1), with one Cl on each dimer atom", "notation": "A star marks what is bound to the surface.", "series": [{"series": "Selective deposition: BCl₃ [boron trichloride] on each surface", "what_changes": "the surface"}, {"series": "Selective deposition: each precursor on Si(100)-(2×1), with one Cl on each dimer atom", "what_changes": "the precursor"}], "method": {"slab": "The slab was cut from the bulk crystal, with 7 atomic layers and an H-capped back. The lowest 2 layers and their H are held. For this record DFT relaxed all but the 32 held atoms of the slab's 80 (Si₅₆H₁₆Cl₈), in a periodic cell of 10.87 by 10.87 Å at 90° (1.18 nm²) that is 27.5 Å high.", "dft": "Plane-wave PAW DFT, with a cutoff of 510 eV (around which the plane waves fade out), a 2×2 mesh of k-points shifted from Γ by 0.5 and 0.5 of a step, Gaussian smearing of 0.01 eV and a dipole correction. Each gas is one molecule in a box, at the same cutoff. Structures were converged on r²SCAN+rVV10's own forces, to 0.03 eV/Å unless a doubt says otherwise, by our optimiser, in which a learned potential only chooses the next point. Each energy is then a single point with a search for lower electronic states, magnetic ones included. The values in HSE06-D3(BJ), optB88-vdW, rev-vdW-DF2 and ωB97M-V are such single points on r²SCAN+rVV10's structures, and not those methods' own minima or saddles. ωB97M-V was run only where r²SCAN+rVV10 gives the slab a gap of over 1.2 eV in all the states concerned.", "search_for_poses": "Poses of the whole molecule were proposed by the learned potential PET-MAD-S 1.6.0 and another learned potential, from 208 starts and by brief heating. DFT relaxed 6 of the lowest. The bound state is the lowest that stayed whole, of those and of the reactions' own starts, and a lower one may exist.", "search_for_reactions": "The sorts of reaction were chosen by rule, from the molecule's groups and the face's sites. Each was searched with the potential PET-MAD (PET-MAD-S 1.6, learned from r²SCAN without spin), with D3(BJ) added, from many docked starts at a few sites of each kind and from the lowest poses, by climbing from half-made bonds and by driving them. A second search with a learned potential proposed further paths. DFT followed the likeliest paths of the likeliest sorts, going by their tops and by how firmly their products are held. A product is its own path's, and a lower one may lie at another site. A saddle has a negative curvature in DFT, and was followed down on both sides. No barrier was searched for between the gas, the bound state and a path's own start. A lower path, or another reaction altogether, may exist.", "warnings": "The optimiser's points go through the program's interface for dynamics, which can warn of a trajectory's energy whenever the search jumps to an unrelated structure. A real change of electronic state at a given structure shows against its single point, and is then listed as a doubt.", "states": "All of these are r²SCAN+rVV10's, unless a key names another method. An atom's number is its place in the cell, and a bonded neighbour is any atom within about 1.3 times the sum of the covalent radii, which at a saddle can be a mere contact. Energies count from the surface before the step, with any arriving gas far away. An imaginary wavenumber is from DFT's curvature along a direction that the optimiser's model gave, so its size is a lower limit. Bader's charges are left out where their basins were doubtful, and on a slab with covalent bonds between like atoms, where their signs can mislead. Löwdin's are on another scale, and are too positive by the electrons that their orbitals miss, as their mean shows. A slab's gap and edges are those of the whole thin slab at its k-points, surface states and underside included, so they aren't the material's own. Those points omit Γ, so they can overstate even the slab's gap, and serve only to compare states. Where a molecule has no bound empty level, its LUMO is a state of its box. The dipole is the whole cell's, and is positive where its positive end is on top. Lists of vibrations hold the other atoms still, and so can give a smaller imaginary one. Positions are those of the molecule and the atoms that hold it, with the vacuum along +z."}, "known_errors": ["This method's transition states missed our check against measurements: r²SCAN+rVV10 put 18 of 19, mostly of small molecules on silicon and metals, lower against the gas than experiments do, and was off by 0.38 eV on average (76% of their mean size, or 3.7 decades in a rate at 250 °C), and rev-vdW-DF2 by 0.30 eV (59%). A second check judged r²SCAN+rVV10's mean errors by pass marks that we fixed beforehand. Its measurements are mostly of small molecules, and its desorptions mostly of weakly bound ones, near 200 K. The 55 free-energy barriers to desorption from metals were 22% off, mostly too high, which passes, but is no better than guessing one value for all (rev-vdW-DF2 was 30% off, mostly too low, and misses). Without Au and Ag r²SCAN+rVV10's error is 32%, which would miss. The 31 on bare oxides and graphite were 18% off, which passes (rev-vdW-DF2 was 29% off, and misses). The 20 prefactors of desorption were 1.5 decades off, mostly too high, which only just passes, but is no better than guessing one value for all. The 16 free-energy barriers to a first reaction on metals were 26% off, mostly too low, which misses (rev-vdW-DF2 was 26% off, mostly too low, and misses). The 14 free-energy barriers to a layer's decomposition on metals were 51% off, mostly too high, which misses, and is no better than guessing one value for all (rev-vdW-DF2 was 50% off, and misses). The worst was four times too high, in a perfect layer that left its fragments no free site, and 3 more layers gave no value. The 10 chances that a precursor reacts at a collision were 4.2 decades off, too high in 8, which misses, and is no better than guessing one value for all (rev-vdW-DF2 was 4.0 decades off, too high in 8, and misses). About half of those references are our estimates from the dose that saturates a face, whereas the calculation is for its best site. The 12 chances that H₂ or CH₄ reacts at a collision with a metal were 1.6 decades off, too high in 12, which passes (rev-vdW-DF2 was 1.0 decades off, too high in 10, and passes). The 43 full layers' densities were 27% off, which misses. On metals the outcome was right for 42 of 43 molecules that react on heating, and 18 of 27 that leave whole, which misses. Another 5 of its slowest cases hadn't ended. No rate was checked for a precursor of Mo, Ru or Hf, on a native oxide, or for any precursor on a layer.", "In r²SCAN+rVV10, 39 bound states moved by 0.02 eV on average (1% of the binding), and by 0.2 eV at most. The tops of 34 fastest reactions moved by 0.11 eV (11% of the barrier): four were lower by 0.1 to 0.5 eV, and three were higher, the worst by 0.8 and 1.2 eV. Once a slower reaction's top fell by 0.5 eV, which made it the fastest. Both searches share their potentials and their rules for sites, so they can miss the same path.", "Outside the rates, energies are electronic ones, extrapolated to no smearing, with no zero-point, thermal or entropy terms and no spin–orbit coupling. They hold for this slab and coverage, and the slab's size wasn't varied for this case.", "The face is one ideal slab, without steps, defects or impurities other than any that its description names, and it carries one such molecule in each cell.", "These are calculated steps on ideal slabs, and no forecast of whether or where a film grows, even where the methods agree. A rule that we built on such steps called 22 of 50 published cases of selective deposition rightly (44%), where always saying “no selectivity” gets 25."], "binding": {"value": {"quantity": "adsorption energy, which is negative where it binds. With its sign turned it's the barrier to desorption, if none lies in the way of adsorption", "eV": {"r²SCAN+rVV10": -0.25, "HSE06-D3(BJ)": -0.3, "optB88-vdW": -0.34, "rev-vdW-DF2": -0.23, "ωB97M-V": -0.29}, "agreement": "The slab's 5 methods with dispersion agree on the sign, and span 0.11 eV, or 44% of r²SCAN+rVV10's value."}, "relaxed_poses_above_the_lowest_in_r²SCAN+rVV10_eV": "0.00, 0.00, 0.00, 0.00, 0.00, 0.01. These are the relaxations' own energies, before any search for a lower magnetic state.", "held_by": "no bond or hydrogen bond, going by distances", "shortest_distances_Å": {"its B to the face's Cl": 3.33}, "states": {"the surface alone": {"bonded_neighbours_Å": {"Cl74": "Si50 2.06"}, "loewdin_charges_e": {"Cl74": -0.2, "mean of all atoms": 0.04}, "gap_eV": {"r²SCAN+rVV10": 1.5, "HSE06-D3(BJ)": 1.95}, "band_edges_from_the_vacuum_eV": {"r²SCAN+rVV10": {"highest_filled": -6.22, "lowest_empty": -4.71}, "HSE06-D3(BJ)": {"highest_filled": -6.55, "lowest_empty": -4.6}}, "dipole_e_Å": -0.66}, "the free molecule": {"bonded_neighbours_Å": {"B81": "Cl82 1.74, Cl83 1.74, Cl84 1.74", "Cl82": "B81 1.74", "Cl83": "B81 1.74"}, "loewdin_charges_e": {"B81": 0.2, "Cl82": 0.01, "Cl83": 0.01, "mean of all atoms": 0.06}, "homo_lumo_gap_eV": {"r²SCAN+rVV10": 5.6, "HSE06-D3(BJ)": 6.52}}, "the bound molecule": {"bonded_neighbours_Å": {"Cl74": "Si50 2.06", "B81": "Cl84 1.74, Cl82 1.74, Cl83 1.74", "Cl82": "B81 1.74", "Cl83": "B81 1.74"}, "loewdin_charges_e": {"Cl74": -0.2, "B81": 0.18, "Cl82": 0.02, "Cl83": 0.01, "mean of all atoms": 0.04}, "gap_eV": {"r²SCAN+rVV10": 1.5, "HSE06-D3(BJ)": 1.95}, "dipole_e_Å": -0.69}}, "vibrations": {"method": "r²SCAN+rVV10, harmonic, with imaginary wavenumbers written as negative", "moving_atoms": "BCl3", "zero_point_energy_less_the_reactants_eV": 0.01, "wavenumbers_per_cm": [947, 942, 468, 446, 254, 254, 48, 41, 40, 21, 20, 2]}, "positions_Å": "Si50 5.94 7.65 14.92; Cl74 5.40 8.19 16.84; B81 6.19 7.27 19.93; Cl82 7.84 7.78 19.74; Cl83 4.98 8.43 20.40; Cl84 5.75 5.61 19.68"}, "reactions": [{"sort": "scission of its B–Cl bond", "equation": "BCl₃ → BCl₂* + Cl*, opening one of the face's Si–Si bonds", "reacting_bonds": {"where_the_path's_search_began": "with the molecule's B brought to a Si atom bonded to one Cl and three Si, and its Cl to a Si atom bonded to four Si, across the bond between those", "bonds_to_form": ["B81–Si49", "Cl82–Si41"], "bonds_to_break": ["B81–Cl82", "Si49–Si41"]}, "outcome": "One saddle was found on the path.", "values": [{"quantity": "barrier, from the bound molecule to the highest saddle", "eV": {"r²SCAN+rVV10": 2.94, "HSE06-D3(BJ)": 3.01, "optB88-vdW": 2.77, "rev-vdW-DF2": 2.69}, "agreement": "The slab's 4 methods with dispersion span 0.32 eV, or 11% of r²SCAN+rVV10's value."}, {"quantity": "energy of the highest saddle, from the reactants apart", "eV": {"r²SCAN+rVV10": 2.69, "HSE06-D3(BJ)": 2.72, "optB88-vdW": 2.43, "rev-vdW-DF2": 2.46}, "agreement": "The slab's 4 methods with dispersion agree on the sign, and span 0.29 eV, or 11% of r²SCAN+rVV10's value."}, {"quantity": "reaction energy with all the products on the surface, from the reactants apart", "eV": {"r²SCAN+rVV10": 1.7, "HSE06-D3(BJ)": 1.65, "optB88-vdW": 1.5, "rev-vdW-DF2": 1.62}, "agreement": "The slab's 4 methods with dispersion agree on the sign, and span 0.20 eV, or 12% of r²SCAN+rVV10's value."}], "notes": ["HSE06-D3(BJ)'s values are less sure, since the program warned of the saddle (dispersion reference change)."], "states": [{"state": "the path's start", "is": "a minimum", "energy_eV": -0.24, "lengths_Å": {"B81–Si49": 5.37, "Cl82–Si41": 6.15, "B81–Cl82": 1.74, "Si49–Si41": 2.35}, "bonded_neighbours_Å": {"Si41": "Si37 2.35, Si49 2.35, Si50 2.36, Si34 2.37", "Si49": "Cl73 2.06, Si48 2.35, Si41 2.35, Si52 2.42", "B81": "Cl84 1.74, Cl82 1.74, Cl83 1.74", "Cl82": "B81 1.74"}, "loewdin_charges_e": {"Si41": -0.01, "Si49": 0.37, "B81": 0.18, "Cl82": 0.01, "mean of all atoms": 0.04}, "gap_eV": {"r²SCAN+rVV10": 1.5, "HSE06-D3(BJ)": 1.95}, "dipole_e_Å": -0.67}, {"state": "the saddle", "is": "a saddle", "energy_eV": 2.69, "lengths_Å": {"B81–Si49": 2.18, "Cl82–Si41": 2.79, "B81–Cl82": 1.84, "Si49–Si41": 2.96}, "angles_deg": {"Cl82–B81–Si49": 117, "Si41–Si49–B81": 79, "B81–Cl82–Si41": 90, "Si49–Si41–Cl82": 73}, "imaginary_wavenumber_per_cm": 115, "bonded_neighbours_Å": {"Si41": "Si50 2.36, Si34 2.38, Si37 2.39", "Si49": "Cl73 2.12, B81 2.18, Si48 2.40, Si52 2.40", "B81": "Cl84 1.79, Cl83 1.84, Cl82 1.84, Si49 2.18", "Cl82": "B81 1.84"}, "loewdin_charges_e": {"Si41": 0.22, "Si49": 0.32, "B81": -0.07, "Cl82": -0.04, "mean of all atoms": 0.04}, "gap_eV": {"r²SCAN+rVV10": 0.54, "HSE06-D3(BJ)": 0.91}, "dipole_e_Å": -0.85}, {"state": "the path's end", "is": "a minimum", "energy_eV": 1.7, "lengths_Å": {"B81–Si49": 2.0, "Cl82–Si41": 2.11, "B81–Cl82": 2.89, "Si49–Si41": 3.91}, "bonded_neighbours_Å": {"Si41": "Cl82 2.11, Si34 2.33, Si50 2.35, Si37 2.39", "Si49": "B81 2.00, Cl73 2.13, Si52 2.38, Si48 2.47", "B81": "Cl83 1.74, Cl84 1.74, Si49 2.00", "Cl82": "Si41 2.11"}, "loewdin_charges_e": {"Si41": 0.3, "Si49": 0.45, "B81": -0.03, "Cl82": -0.16, "mean of all atoms": 0.04}, "gap_eV": {"r²SCAN+rVV10": 1.6, "HSE06-D3(BJ)": 2.06}, "dipole_e_Å": -0.67}], "vibrations_at_its_top": {"method": "r²SCAN+rVV10, harmonic, with imaginary wavenumbers written as negative", "moving_atoms": "BCl5Si2", "zero_point_energy_less_the_reactants_eV": -0.01, "wavenumbers_per_cm": [772, 685, 494, 450, 383, 372, 357, 338, 313, 287, 254, 245, 206, 184, 176, 166, 149, 144, 113, 89, 82, 81, 41, -97]}, "positions_Å": {"the saddle": "Si34 2.69 8.18 12.50; Si37 5.39 5.44 12.30; Si41 4.21 6.88 13.79; Si48 1.48 4.00 13.79; Si49 3.20 4.58 15.35; Si50 6.07 7.66 15.00; Si52 5.11 3.19 14.92; Cl73 2.78 3.21 16.91; B81 2.56 6.25 16.61; Cl82 2.73 7.94 15.90; Cl83 0.79 5.74 16.58; Cl84 3.38 6.13 18.19", "the path's end": "Si34 2.74 8.27 12.29; Si37 5.32 5.43 12.33; Si41 4.19 7.06 13.65; Si48 1.52 3.87 13.98; Si49 3.13 4.00 15.86; Si50 6.05 7.74 14.91; Si52 5.12 2.99 15.03; Cl73 2.80 2.40 17.21; B81 3.21 5.16 17.48; Cl82 2.73 6.80 15.15; Cl83 1.76 5.70 18.28; Cl84 4.76 5.35 18.25"}}], "rates": {"about": "Rates are by transition-state theory, from each named method's energies on r²SCAN+rVV10's structures, with a value for each temperature. The spread is the range of the methods' logarithms. rev-vdW-DF2 and optB88-vdW are close kin, so their agreement shows little. Gases are ideal, with their translation, rigid rotation, symmetry number and spin. Calculated vibrations are r²SCAN+rVV10's harmonic ones, of the whole molecule and of the surface's light atoms that it engages. A small imaginary one counts as real, and any under 50 cm⁻¹ is raised to that. Every site is taken to cover 0.2 nm², to match the calculated one, to ignore its neighbours and to trap each molecule that strikes it while it's empty. Desorption follows from that by detailed balance. “At once” marks a constant over kT/h, about 10¹³ s⁻¹, where this theory fails and no spread is given. A reaction's rate is how fast an unreacted site is converted for good, if that were its only reaction. A product can fall back until its by-product leaves, or until a further step uses it up, which is assumed to take a second. Only the time that a site spends unreacted is counted, so a rate can exceed that step's. The rate includes the wait for a molecule, so it can't exceed the collisions, and methods that all reach that limit may still differ on the barrier. Tunnelling, other conformers and a weakly bound molecule's free gliding are left out, so the spread isn't the whole error. These are single steps on an ideal face, and not rates of growth.", "celsius": [150, 250, 350, 450], "gas_pressure_Pa": 10, "log10_collisions_with_a_site_per_second": [4.4, 4.3, 4.3, 4.3], "the_whole_molecule": {"vibrations": "calculated", "entropy_of_adsorption_J_per_mol_K_at_250_C_and_1_bar": -138, "desorption": {"log10_rate_constant_per_second": {"r²SCAN+rVV10": ["at once", "at once", "at once", "at once"], "rev-vdW-DF2": ["at once", "at once", "at once", "at once"], "optB88-vdW": [12.5, "at once", "at once", "at once"], "HSE06-D3(BJ)": ["at once", "at once", "at once", "at once"], "ωB97M-V": ["at once", "at once", "at once", "at once"]}}, "log10_share_of_sites_taken_if_it_did_not_react": {"r²SCAN+rVV10": [-9.2, -9.6, -9.9, -10.0], "rev-vdW-DF2": [-9.5, -9.8, -10.0, -10.2], "optB88-vdW": [-8.2, -8.8, -9.1, -9.4], "HSE06-D3(BJ)": [-8.7, -9.2, -9.5, -9.7], "ωB97M-V": [-8.8, -9.3, -9.6, -9.8], "spread": [1.3, 1.0, 0.9, 0.8]}}, "reactions": [{"equation": "BCl₃ → BCl₂* + Cl*, opening one of the face's Si–Si bonds", "note": "By r²SCAN+rVV10 at 250 °C its product mostly falls back, so its rate rests on the assumed further step, and would be higher if that is quicker.", "vibrations": "calculated", "over_its_transition_state_from_the_bound_molecule": {"log10_prefactor_per_second_at_250_C": 10.7, "arrhenius_activation_energy_eV_at_250_C": {"r²SCAN+rVV10": 2.92, "rev-vdW-DF2": 2.67, "optB88-vdW": 2.75, "HSE06-D3(BJ)": 2.99}, "log10_rate_constant_per_second": {"r²SCAN+rVV10": [-24.1, -17.4, -12.9, -9.7], "rev-vdW-DF2": [-21.1, -15.0, -10.9, -7.9], "optB88-vdW": [-22.0, -15.8, -11.5, -8.5], "HSE06-D3(BJ)": [-24.9, -18.1, -13.5, -10.2], "spread": [3.8, 3.1, 2.6, 2.3]}}, "log10_reverse_rate_constant_per_second": {"r²SCAN+rVV10": [0.1, 2.3, 3.8, 4.9], "rev-vdW-DF2": [1.8, 3.7, 5.0, 5.9], "optB88-vdW": [0.8, 2.9, 4.3, 5.3], "HSE06-D3(BJ)": [-0.8, 1.6, 3.2, 4.4], "spread": [2.6, 2.1, 1.8, 1.5]}, "log10_rate_of_first_reaching_its_product_per_site_per_second": {"r²SCAN+rVV10": [-33.3, -27.1, -22.8, -19.7], "rev-vdW-DF2": [-30.6, -24.9, -21.0, -18.1], "optB88-vdW": [-30.2, -24.6, -20.7, -17.9], "HSE06-D3(BJ)": [-33.6, -27.3, -23.0, -19.9], "spread": [3.4, 2.7, 2.3, 2.0]}, "log10_rate_per_site_per_second": {"r²SCAN+rVV10": [-33.7, -29.4, -26.6, -24.6], "rev-vdW-DF2": [-32.5, -28.6, -25.9, -24.0], "optB88-vdW": [-31.1, -27.4, -25.0, -23.2], "HSE06-D3(BJ)": [-33.7, -28.9, -26.2, -24.3], "spread": [2.6, 2.0, 1.6, 1.4]}}]}, "run_times": ["placing of the adsorbate's starts, by geometry alone: 2 s on 4 vCPUs (AMD EPYC).", "relaxations with a learned potential, and not DFT, 2 runs (84 atoms): 2 to 23 s each on one shared H100.", "anneals by molecular dynamics, and relaxations with a learned potential, and not DFT, 2 runs (84 atoms): 16 to 27 s each on one shared H100.", "search for poses with the learned potential PET-MAD-S 1.6.0 and D3 (84 atoms): 765 s on 16 vCPUs (Intel Xeon).", "r²SCAN+rVV10 relaxation, with the learned potential PET-MAD choosing the steps, 9 runs (80 to 84 atoms): 34 to 117 s each on 16 vCPUs (AMD EPYC, Intel Xeon).", "r²SCAN+rVV10 single point, with a search for lower electronic states, 7 runs (80 to 84 atoms): 60 to 186 s each on 16 vCPUs (AMD EPYC, Intel Xeon).", "r²SCAN+rVV10 relaxation of a molecule in the DFT code, with the learned potential PET-MAD choosing the steps (4 atoms): 22 s on 8 vCPUs (Intel Xeon).", "r²SCAN+rVV10 single point of a molecule in the DFT code, with a search for lower electronic states (4 atoms): 34 s on 8 vCPUs (Intel Xeon).", "search for the step's paths with the learned potential PET-MAD and D3(BJ) (84 atoms): 4,511 s on 16 vCPUs (AMD EPYC).", "first guesses at the step's saddles with the learned potential PET-MAD and D3(BJ) (84 atoms): 361 s on 16 vCPUs (AMD EPYC).", "searches for saddles and their ends with a learned potential, and not DFT, 3 runs (84 atoms): 9 to 241 s each on one shared H100.", "turning groups about their bonds, with no energies: 3 s on 4 vCPUs (AMD EPYC).", "checks of the proposed structures with the learned potential PET-MAD and D3(BJ) (84 atoms): 65 s on 8 vCPUs (AMD EPYC).", "r²SCAN+rVV10 search for saddles and their ends in the DFT code, with the learned potential PET-MAD choosing the steps (84 atoms): 643 s on 32 vCPUs (Intel Xeon).", "rev-vdW-DF2 single point of a molecule in the DFT code, with a search for lower electronic states (4 atoms): 25 s on 8 vCPUs (Intel Xeon).", "optB88-vdW single point of a molecule in the DFT code, with a search for lower electronic states (4 atoms): 24 s on 8 vCPUs (Intel Xeon).", "HSE06-D3(BJ) single point of a molecule in the DFT code, with a search for lower electronic states (4 atoms): 29 s on 8 vCPUs (Intel Xeon).", "rev-vdW-DF2 single point, with a search for lower electronic states, 2 runs (80 to 84 atoms): 36 to 121 s each on 16 vCPUs (AMD EPYC, Intel Xeon).", "optB88-vdW single point, with a search for lower electronic states, 2 runs (80 to 84 atoms): 63 to 88 s each on 16 vCPUs (Intel Xeon).", "HSE06-D3(BJ) single point, with a search for lower electronic states, 2 runs (80 to 84 atoms): 288 to 393 s each on 16 vCPUs (Intel Xeon).", "rev-vdW-DF2 single points on 3 structures in the DFT code, with a search for lower electronic states (84 atoms): 154 s on 16 vCPUs (Intel Xeon).", "optB88-vdW single points on 3 structures in the DFT code, with a search for lower electronic states (84 atoms): 350 s on 16 vCPUs (Intel Xeon).", "HSE06-D3(BJ) single points on 3 structures in the DFT code, with a search for lower electronic states (84 atoms): 1,936 s on 16 vCPUs (Intel Xeon).", "r²SCAN+rVV10 force constants by finite differences in the DFT code, 5 runs (80 to 84 atoms): 169 to 1,037 s each on 16 vCPUs (Intel Xeon).", "r²SCAN+rVV10 force constants by finite differences in the DFT code (4 atoms): 57 s on 8 vCPUs (AMD EPYC).", "ωB97M-V single point, with a search for lower electronic states, 2 runs (80 to 84 atoms): 754 to 1,092 s each on 16 vCPUs (AMD EPYC).", "ωB97M-V single point of a molecule in the DFT code, with a search for lower electronic states (4 atoms): 31 s on 8 vCPUs (AMD EPYC)."]}